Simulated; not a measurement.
{"formula": "AgZn2F5", "space_group": "Cmcm", "property": "dielectric response", "method": {"name": "r²SCAN perturbation theory, at 0 K", "program": "dft", "known_error": "In our tests against measurements, in r²SCAN, electronic permittivities under 5, in transition metals' compounds, were typically 10% off (4 crystals), and static ones under 20 were 4% off (85, mostly measured at room temperature)."}, "notes": ["The indices and the reflectance, at normal incidence, hold well below the gap and above the vibrations, and the polarisability is by Clausius and Mossotti's relation. A single permittivity is a mean over directions, and the single index and the reflectance follow from the mean electronic permittivity. The principal indices are listed lowest first, and the birefringence is their spread.", "Tensors have x along a and y in the plane of a and b, and a Born tensor is that of the atom at its site's listed position, with a row for each direction of the field. An element's sites are numbered in the structure's order.", "The listed frequencies are harmonic, at Γ and transverse, with each degenerate set given once. Stability away from Γ wasn't calculated.", "The remaining notes are on the crystal's structure and ground state.", "r²SCAN puts Cu's and Ag's filled d levels too high, so such a compound's gap is typically 1 to 2 eV too narrow, and can close."], "values": {"static_permittivity": 7.88, "electronic_permittivity": 2.59, "ionic_permittivity": 5.29, "refractive_index": 1.61, "principal_refractive_indices": [1.604, 1.609, 1.614], "birefringence": 0.01, "reflectance_below_the_gap": 0.055, "electronic_polarisability_Å3_per_formula_unit": 8.51, "static_permittivity_tensor": [[7.3, 0, 0], [0, 7.79, 0], [0, 0, 8.56]], "electronic_permittivity_tensor": [[2.61, 0, 0], [0, 2.57, 0], [0, 0, 2.59]], "born_charges_e": [{"site": "Ag", "mean": 1.34, "tensor": [[1.63, 0, 0], [0, 1.11, 0], [0, 0, 1.28]]}, {"site": "Zn", "mean": 2.3, "tensor": [[2.24, 0, 0], [0, 2.33, -0.04], [0, -0.02, 2.33]]}, {"site": "F1", "mean": -1.18, "tensor": [[-0.7, 0, 0], [0, -1.23, 0], [0, 0, -1.61]]}, {"site": "F2", "mean": -1.21, "tensor": [[-1.6, 0, 0], [0, -1.12, 0.18], [0, 0.17, -0.91]]}, {"site": "F3", "mean": -1.17, "tensor": [[-1.1, 0, 0], [0, -1.15, -0.09], [0, -0.04, -1.26]]}], "infrared_active_frequencies_cm-1": [46, 77, 88, 95, 135, 145, 188, 212, 212, 249, 250, 252, 278, 357, 361, 375, 424, 440], "permittivity_that_each_adds": [0.33, 0.31, 0.03, 0.63, 0.52, 0.22, 0.21, 0.11, 0.06, 0.78, 0.73, 0.25, 0.54, 0.14, 0.07, 0.29, 0.0, 0.08], "other_optical_frequencies_cm-1": [54, 59, 61, 77, 114, 117, 125, 140, 146, 148, 158, 179, 188, 197, 203, 236, 249, 258, 277, 319, 342, 372, 398, 436, 448, 449, 469], "highest_polar_longitudinal_frequency_cm-1": 487}, "structure": {"cell": {"a": 3.978, "b": 10.273, "c": 10.075}, "sites": [["Ag", "4c", 0, 0.0649, 0.25], ["Zn", "8f", 0, 0.3576, 0.061], ["F", "4c", 0, 0.3036, 0.25], ["F", "8f", 0, 0.1742, 0.5335], ["F", "8f", 0, 0.4533, 0.6162]], "relaxed_in": "r²SCAN", "starting_structure": "a calculated one from the Alexandria database"}, "ground_state": {"method": "r²SCAN", "program": "dft", "energy_above_hull_meV_per_atom": 34, "magnetic_order": "none"}, "notes_on_the_results": {"notes": ["Of the 5.29 that the ions add to the mean permittivity, 0.78 comes from the vibration at 249 cm⁻¹ (kinetic energy 70% F and 30% Zn), 0.73 from that at 250 cm⁻¹ (82% F and 13% Ag) and 0.63 from that at 95 cm⁻¹ (62% Ag, 21% F and 17% Zn). The lowest vibration that adds 0.1 or more is at 46 cm⁻¹ (58% Zn and 39% F), and adds 0.33. The polar vibrations' mean frequency, weighted by what each adds and taken over inverse squares, is 119 cm⁻¹.", "The lowest optical vibration's kinetic energy is 58% Zn and 39% F, and the highest one's 90% F.", "The structure's symmetry forbids piezoelectricity."]}, "run_times": {"this_property": ["r²SCAN DFPT Γ-point phonons, permittivity and Born charges with their ground state (16 atoms, 80 k-points, further k-points of its own for the field's response): 46 s on 16 vCPUs (AMD EPYC)."]}}